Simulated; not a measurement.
{"material": "amorphous Sr₀.₈Ta₀.₂O₁.₁₁N₀.₁₂ on Si", "family": "amorphous insulators on silicon, germanium and other cubic channels", "design": {"channel": "Si", "host": "Sr", "guest": "Ta", "share": 0.2, "nitrogen": 0.1}, "what": "one periodic stack of amorphous Sr₀.₈Ta₀.₂O₁.₁₁N₀.₁₂ and Si(001), with two interfaces", "formula": "Sr40Ta10N8O69Si88", "method": "A stack is periodic, with two abrupt interfaces on Si(001), and has no native oxide, interlayer, hydrogen or fixed charge. The insulator has just enough extra anions to take the electrons of the faces' cut bonds. The insulator was melted and quenched between the faces by the learned potential PET-MAD, with every mass set to 25 u, under restraints that keep the channel whole, its back bonds free of anions, the anions apart and the film unpolarised. Then r²SCAN relaxed it for up to about eight steps at one k-point, with the channel's inner planes held, and lined up the two sides by the potentials at their atoms. The insulator's edges are medians over 6 cells of the glass alone, which PET-MAD quenched and r²SCAN relaxed. They are from PBE0 with 1/ε∞ of exact exchange, in one snapshot of PET-MAD's zero-point and 300 K vibrations. The channel's edges are HSE06's at r²SCAN's lattice, with the valence edge raised as spin–orbit coupling raises r²SCAN's. The code is our DFT code, but for the channel's lattice and spin–orbit shift and the glass's ε∞, which are VASP's.", "check_against_measurements": {"summary": "This method failed its check, against internal photoemission from one group on 12 channels and photoemission from seven groups on silicon. Between channels, a change in the insulator's conduction edge over the channel's valence edge was 0.68 eV off (root mean square), where 0.5 was allowed and predicting no change gives 0.70. A change of insulator was 0.69 eV off for electrons, against 0.64, and 0.87 for holes, against 0.92. Without silica, both were about twice as far off as predicting no change. Against internal photoemission, the conduction edges of insulators other than silica lay 0.5 eV too low on silicon, on average, and 0.5 eV too high on germanium. Barriers for holes were 0.7 eV too high on average, and Al₂O₃'s and HfO₂'s on silicon 0.9 to 2.3 eV too high. Nine of the alloy channels weren't compared, SiGe among them. The channel's gap, which the barrier for electrons subtracts, is unchecked, as are the density, the permittivity and the bonds.", "properties": {}}, "caveats": ["The potential feels no long-range field, and it sets where the ions near the interface end up, and so the interface's dipole. Melting eight pairs again in r²SCAN moved their mean barriers by up to 0.7 eV, and the standard errors leave that out.", "A stack has a gap if r²SCAN gives it over 0.3 eV at its one k-point. The others are averaged in, and the mean is unsound if they are the majority.", "By our own rule, a cell is partly crystallised if its cations' strongest Bragg peak is over half a perfect crystal's. Glassy ones have 0.15 to 0.4 of it, and some lie between.", "The hybrid's gaps of these glasses can miss those of real films by about 2 eV either way. Silica's is 9.9 eV against a measured 8.9 (Afanas'ev and Stesmans, 2000)."], "this_stack": {"electron_barrier_ev": 0.651, "hole_barrier_ev": 2.795, "r2scan_gap_at_one_k_point_ev": 0.937}, "mean_of_all_stacks": {"electron_barrier_ev": 1.188, "hole_barrier_ev": 2.258, "percent_with_a_gap": 70.0}, "partly_crystallised": false, "strongest_bragg_peak_of_the_cations": 0.264, "mean_atom_of_the_channel_faces": {"bonds_to_insulator_anions": 2.0, "bonds_to_insulator_cations": 0.0, "bonds_along_the_face": 0.0, "share_with_under_four_bonds": 0.0}, "largest_force_left_ev_angstrom": 0.237, "quench_ps": 13.8, "structure_from_learned_potential": {"lattice_angstrom": [[10.88, 0.0, 0.0], [0.0, 10.88, 0.0], [0.0, 0.0, 35.697]], "sites_fractional": [["Si", 0.0232, 0.0175, 0.3797], ["Si", 0.2325, 0.232, 0.3786], ["Si", 0.9759, 0.4776, 0.3853], ["Si", 0.2712, 0.777, 0.3832], ["Si", 0.4829, 0.9793, 0.3845], ["Si", 0.7617, 0.2699, 0.3838], ["Si", 0.5265, 0.5182, 0.383], ["Si", 0.7313, 0.725, 0.3789], ["Si", 0.1204, 0.3771, 0.3436], ["Si", 0.3808, 0.1236, 0.3439], ["Si", 0.1271, 0.8727, 0.3426], ["Si", 0.3781, 0.6275, 0.3456], ["Si", 0.6256, 0.3752, 0.3433], ["Si", 0.8706, 0.1249, 0.3451], ["Si", 0.6201, 0.8709, 0.3437], ["Si", 0.8755, 0.6175, 0.3427], ["Si", 0.9976, 0.2487, 0.3054], ["Si", 0.2522, 0.0007, 0.3049], ["Si", 0.999, 0.7474, 0.3055], ["Si", 0.2502, 0.5021, 0.3064], ["Si", 0.5008, 0.2504, 0.3054], ["Si", 0.7476, 0.9986, 0.3062], ["Si", 0.4977, 0.7491, 0.3046], ["Si", 0.7497, 0.4979, 0.3042], ["Si", 0.125, 0.125, 0.2667], ["Si", 0.375, 0.375, 0.2667], ["Si", 0.125, 0.625, 0.2667], ["Si", 0.375, 0.875, 0.2667], ["Si", 0.625, 0.125, 0.2667], ["Si", 0.875, 0.375, 0.2667], ["Si", 0.625, 0.625, 0.2667], ["Si", 0.875, 0.875, 0.2667], ["Si", 0.0, 0.0, 0.2286], ["Si", 0.25, 0.25, 0.2286], ["Si", 0.0, 0.5, 0.2286], ["Si", 0.25, 0.75, 0.2286], ["Si", 0.5, 0.0, 0.2286], ["Si", 0.75, 0.25, 0.2286], ["Si", 0.5, 0.5, 0.2286], ["Si", 0.75, 0.75, 0.2286], ["Si", 0.125, 0.375, 0.1905], ["Si", 0.375, 0.125, 0.1905], ["Si", 0.125, 0.875, 0.1905], ["Si", 0.375, 0.625, 0.1905], ["Si", 0.625, 0.375, 0.1905], ["Si", 0.875, 0.125, 0.1905], ["Si", 0.625, 0.875, 0.1905], ["Si", 0.875, 0.625, 0.1905], ["Si", 0.0, 0.25, 0.1524], ["Si", 0.25, 0.0, 0.1524], ["Si", 0.0, 0.75, 0.1524], ["Si", 0.25, 0.5, 0.1524], ["Si", 0.5, 0.25, 0.1524], ["Si", 0.75, 0.0, 0.1524], ["Si", 0.5, 0.75, 0.1524], ["Si", 0.75, 0.5, 0.1524], ["Si", 0.125, 0.125, 0.1143], ["Si", 0.375, 0.375, 0.1143], ["Si", 0.125, 0.625, 0.1143], ["Si", 0.375, 0.875, 0.1143], ["Si", 0.625, 0.125, 0.1143], ["Si", 0.875, 0.375, 0.1143], ["Si", 0.625, 0.625, 0.1143], ["Si", 0.875, 0.875, 0.1143], ["Si", 0.9967, 0.0021, 0.076], ["Si", 0.252, 0.2472, 0.076], ["Si", 0.0021, 0.4981, 0.0749], ["Si", 0.2525, 0.7474, 0.0746], ["Si", 0.5026, 0.9959, 0.0757], ["Si", 0.7505, 0.2494, 0.0754], ["Si", 0.4949, 0.5058, 0.077], ["Si", 0.7571, 0.7432, 0.0762], ["Si", 0.1289, 0.372, 0.0373], ["Si", 0.3798, 0.123, 0.0375], ["Si", 0.1197, 0.8719, 0.0391], ["Si", 0.3747, 0.6209, 0.0338], ["Si", 0.6193, 0.3798, 0.0415], ["Si", 0.8727, 0.1244, 0.0354], ["Si", 0.6305, 0.8659, 0.0393], ["Si", 0.8829, 0.6232, 0.0348], ["Si", 0.024, 0.2305, 0.9983], ["Si", 0.2286, 0.0128, 0.0029], ["Si", 0.9848, 0.7746, 0.9954], ["Si", 0.2696, 0.4658, 0.9958], ["Si", 0.4824, 0.2778, 0.0013], ["Si", 0.7689, 0.9681, 0.9999], ["Si", 0.5337, 0.7251, 0.9979], ["Si", 0.7321, 0.5085, 0.0018], ["Sr", 0.1896, 0.0748, 0.4552], ["O", 0.4055, 0.5527, 0.7066], ["Sr", 0.5264, 0.2371, 0.8454], ["O", 0.4206, 0.4774, 0.5723], ["Ta", 0.7516, 0.7391, 0.5151], ["O", 0.2827, 0.7996, 0.6589], ["O", 0.3494, 0.0307, 0.7143], ["O", 0.8164, 0.1171, 0.7236], ["O", 0.6764, 0.32, 0.8897], ["O", 0.1525, 0.0838, 0.7624], ["O", 0.1016, 0.4902, 0.874], ["O", 0.9934, 0.9739, 0.4222], ["Sr", 0.381, 0.1908, 0.5523], ["O", 0.28, 0.5297, 0.812], ["O", 0.0728, 0.0308, 0.5116], ["Sr", 0.7383, 0.7921, 0.9262], ["Sr", 0.7115, 0.1926, 0.5494], ["Sr", 0.4733, 0.5093, 0.7736], ["O", 0.3673, 0.112, 0.4903], ["Sr", 0.4835, 0.0234, 0.9526], ["O", 0.5521, 0.3226, 0.5137], ["O", 0.4433, 0.1743, 0.6349], ["O", 0.1527, 0.6385, 0.7184], ["O", 0.2425, 0.4833, 0.6472], ["O", 0.9413, 0.3195, 0.8087], ["Sr", 0.6006, 0.9204, 0.7735], ["O", 0.4302, 0.1108, 0.8949], ["Sr", 0.0421, 0.1953, 0.7123], ["O", 0.8079, 0.8501, 0.7477], ["O", 0.5655, 0.2309, 0.9666], ["O", 0.6315, 0.6212, 0.3942], ["N", 0.9127, 0.1217, 0.5775], ["Sr", 0.6146, 0.6929, 0.6909], ["Sr", 0.0707, 0.3902, 0.6134], ["O", 0.262, 0.7035, 0.88], ["O", 0.062, 0.9017, 0.6094], ["Sr", 0.5529, 0.1406, 0.6962], ["N", 0.0244, 0.5226, 0.427], ["O", 0.1503, 0.2554, 0.5579], ["O", 0.1963, 0.3726, 0.7275], ["Sr", 0.277, 0.0234, 0.6506], ["O", 0.6339, 0.6159, 0.9839], ["O", 0.3666, 0.888, 0.3957], ["O", 0.2648, 0.9541, 0.9624], ["Sr", 0.0503, 0.7385, 0.6595], ["O", 0.9627, 0.9619, 0.8238], ["N", 0.8749, 0.8724, 0.9816], ["Sr", 0.6391, 0.9113, 0.6058], ["O", 0.7966, 0.7908, 0.4133], ["O", 0.7076, 0.0962, 0.8203], ["O", 0.7226, 0.8328, 0.8359], ["Sr", 0.2484, 0.502, 0.4263], ["O", 0.9878, 0.2671, 0.9555], ["Sr", 0.8123, 0.4385, 0.8546], ["O", 0.4697, 0.4581, 0.4201], ["O", 0.1299, 0.1232, 0.3876], ["Sr", 0.3129, 0.9784, 0.8593], ["O", 0.1447, 0.086, 0.8863], ["Sr", 0.9968, 0.7453, 0.4384], ["Sr", 0.4937, 0.9414, 0.4964], ["Sr", 0.4906, 0.2457, 0.4468], ["O", 0.2006, 0.5224, 0.9595], ["O", 0.077, 0.1376, 0.6482], ["Ta", 0.8225, 0.4569, 0.6931], ["O", 0.0508, 0.7389, 0.9555], ["Sr", 0.3449, 0.7977, 0.724], ["Ta", 0.8052, 0.9779, 0.8436], ["Sr", 0.8609, 0.4495, 0.4694], ["O", 0.1291, 0.1211, 0.989], ["O", 0.6956, 0.0098, 0.9626], ["O", 0.3629, 0.9235, 0.787], ["O", 0.8324, 0.9909, 0.8953], ["Sr", 0.0168, 0.7645, 0.557], ["O", 0.2185, 0.7254, 0.4222], ["Sr", 0.0246, 0.8567, 0.7656], ["Ta", 0.9634, 0.0357, 0.6226], ["Sr", 0.7617, 0.6518, 0.7838], ["O", 0.8198, 0.6193, 0.6726], ["O", 0.7746, 0.4345, 0.965], ["O", 0.6499, 0.4446, 0.8067], ["Ta", 0.261, 0.5378, 0.8634], ["O", 0.8577, 0.4725, 0.7443], ["Ta", 0.3319, 0.0808, 0.7681], ["Sr", 0.5545, 0.435, 0.9307], ["O", 0.538, 0.0232, 0.4243], ["Sr", 0.7662, 0.9984, 0.4339], ["O", 0.274, 0.2708, 0.4208], ["O", 0.5492, 0.7084, 0.7567], ["Sr", 0.2635, 0.2455, 0.918], ["N", 0.6656, 0.3854, 0.6886], ["O", 0.8654, 0.3746, 0.3944], ["O", 0.6345, 0.9273, 0.6998], ["Sr", 0.5047, 0.381, 0.6365], ["O", 0.6714, 0.407, 0.5804], ["N", 0.8175, 0.9806, 0.6469], ["Sr", 0.3625, 0.6627, 0.615], ["O", 0.5732, 0.7004, 0.6242], ["O", 0.976, 0.6707, 0.8024], ["Sr", 0.2719, 0.731, 0.9494], ["Sr", 0.0826, 0.1637, 0.8244], ["O", 0.7905, 0.7883, 0.5649], ["O", 0.4989, 0.7855, 0.9574], ["Sr", 0.7563, 0.2802, 0.7727], ["Sr", 0.0295, 0.0026, 0.9341], ["O", 0.7108, 0.2239, 0.4238], ["Ta", 0.8152, 0.9595, 0.7036], ["N", 0.6312, 0.6039, 0.5186], ["N", 0.3747, 0.365, 0.9798], ["O", 0.3729, 0.4279, 0.8853], ["Sr", 0.0603, 0.4844, 0.7802], ["O", 0.9503, 0.3664, 0.6706], ["O", 0.8484, 0.6259, 0.8968], ["O", 0.7047, 0.8831, 0.4887], ["O", 0.9088, 0.2638, 0.5086], ["O", 0.007, 0.605, 0.6016], ["Sr", 0.0056, 0.7222, 0.8634], ["Sr", 0.7669, 0.2107, 0.939], ["Ta", 0.2439, 0.5066, 0.6992], ["Ta", 0.0185, 0.1683, 0.5372], ["O", 0.4971, 0.1529, 0.7636], ["O", 0.9895, 0.9187, 0.7006], ["N", 0.9007, 0.6747, 0.4991], ["Sr", 0.7759, 0.602, 0.6049], ["Sr", 0.9813, 0.5109, 0.9413], ["O", 0.5553, 0.0379, 0.5543], ["Ta", 0.563, 0.4647, 0.5434], ["O", 0.3131, 0.1597, 0.8169]]}, "structure_after_r2scan": {"lattice_angstrom": [[10.88, 0.0, 0.0], [0.0, 10.88, 0.0], [0.0, 0.0, 35.697]], "sites_fractional": [["Si", 0.0214, 0.0211, 0.379], ["Si", 0.2309, 0.2353, 0.3773], ["Si", 0.9752, 0.4821, 0.3844], ["Si", 0.269, 0.7803, 0.3831], ["Si", 0.4791, 0.9842, 0.3838], ["Si", 0.7604, 0.2751, 0.3829], ["Si", 0.5246, 0.5229, 0.3823], ["Si", 0.729, 0.7282, 0.3783], ["Si", 0.1191, 0.381, 0.3431], ["Si", 0.3791, 0.1264, 0.3432], ["Si", 0.1252, 0.8748, 0.3425], ["Si", 0.3763, 0.6314, 0.3453], ["Si", 0.6233, 0.3788, 0.343], ["Si", 0.8686, 0.1277, 0.3448], ["Si", 0.618, 0.8749, 0.3438], ["Si", 0.8742, 0.6208, 0.3426], ["Si", 0.9979, 0.2495, 0.3052], ["Si", 0.2518, 0.0008, 0.3047], ["Si", 0.9991, 0.7483, 0.3051], ["Si", 0.2511, 0.5034, 0.306], ["Si", 0.5014, 0.2515, 0.3049], ["Si", 0.7475, 0.9992, 0.3059], ["Si", 0.4982, 0.7506, 0.3045], ["Si", 0.7501, 0.499, 0.304], ["Si", 0.125, 0.125, 0.2667], ["Si", 0.375, 0.375, 0.2667], ["Si", 0.125, 0.625, 0.2667], ["Si", 0.375, 0.875, 0.2667], ["Si", 0.625, 0.125, 0.2667], ["Si", 0.875, 0.375, 0.2667], ["Si", 0.625, 0.625, 0.2667], ["Si", 0.875, 0.875, 0.2667], ["Si", 0.0, 0.0, 0.2286], ["Si", 0.25, 0.25, 0.2286], ["Si", 0.0, 0.5, 0.2286], ["Si", 0.25, 0.75, 0.2286], ["Si", 0.5, 0.0, 0.2286], ["Si", 0.75, 0.25, 0.2286], ["Si", 0.5, 0.5, 0.2286], ["Si", 0.75, 0.75, 0.2286], ["Si", 0.125, 0.375, 0.1905], ["Si", 0.375, 0.125, 0.1905], ["Si", 0.125, 0.875, 0.1905], ["Si", 0.375, 0.625, 0.1905], ["Si", 0.625, 0.375, 0.1905], ["Si", 0.875, 0.125, 0.1905], ["Si", 0.625, 0.875, 0.1905], ["Si", 0.875, 0.625, 0.1905], ["Si", 0.0, 0.25, 0.1524], ["Si", 0.25, 0.0, 0.1524], ["Si", 0.0, 0.75, 0.1524], ["Si", 0.25, 0.5, 0.1524], ["Si", 0.5, 0.25, 0.1524], ["Si", 0.75, 0.0, 0.1524], ["Si", 0.5, 0.75, 0.1524], ["Si", 0.75, 0.5, 0.1524], ["Si", 0.125, 0.125, 0.1143], ["Si", 0.375, 0.375, 0.1143], ["Si", 0.125, 0.625, 0.1143], ["Si", 0.375, 0.875, 0.1143], ["Si", 0.625, 0.125, 0.1143], ["Si", 0.875, 0.375, 0.1143], ["Si", 0.625, 0.625, 0.1143], ["Si", 0.875, 0.875, 0.1143], ["Si", 0.9972, 0.0019, 0.0759], ["Si", 0.2514, 0.2477, 0.0762], ["Si", 0.0024, 0.4975, 0.0754], ["Si", 0.2532, 0.7475, 0.075], ["Si", 0.5022, 0.9964, 0.0758], ["Si", 0.751, 0.2496, 0.0756], ["Si", 0.4956, 0.5053, 0.0772], ["Si", 0.7555, 0.7462, 0.0759], ["Si", 0.1293, 0.3734, 0.0374], ["Si", 0.3792, 0.1234, 0.038], ["Si", 0.1224, 0.8724, 0.0394], ["Si", 0.3745, 0.6212, 0.0342], ["Si", 0.6194, 0.3787, 0.0419], ["Si", 0.8739, 0.1261, 0.0352], ["Si", 0.6305, 0.8716, 0.0382], ["Si", 0.8841, 0.6243, 0.036], ["Si", 0.0272, 0.2303, 0.9985], ["Si", 0.2305, 0.0134, 0.0029], ["Si", 0.9879, 0.7734, 0.9968], ["Si", 0.2704, 0.4669, 0.996], ["Si", 0.4814, 0.2766, 0.0022], ["Si", 0.7725, 0.9725, 0.9986], ["Si", 0.5323, 0.7262, 0.9989], ["Si", 0.7327, 0.5109, 0.0037], ["Sr", 0.1786, 0.091, 0.4548], ["O", 0.3938, 0.558, 0.6954], ["Sr", 0.5197, 0.2454, 0.8485], ["O", 0.4047, 0.5025, 0.5774], ["Ta", 0.7364, 0.7564, 0.5144], ["O", 0.2775, 0.8285, 0.6611], ["O", 0.3679, 0.0489, 0.7181], ["O", 0.806, 0.1263, 0.7241], ["O", 0.6717, 0.3301, 0.8912], ["O", 0.1683, 0.1473, 0.76], ["O", 0.1081, 0.4912, 0.8694], ["O", 0.9904, 0.9797, 0.4218], ["Sr", 0.3677, 0.2084, 0.5499], ["O", 0.2902, 0.5232, 0.8092], ["O", 0.0629, 0.0528, 0.5117], ["Sr", 0.7459, 0.7788, 0.9308], ["Sr", 0.7001, 0.2191, 0.5504], ["Sr", 0.481, 0.4853, 0.7625], ["O", 0.3582, 0.1268, 0.4895], ["Sr", 0.4913, 0.021, 0.9531], ["O", 0.5309, 0.3477, 0.5167], ["O", 0.4459, 0.1987, 0.6397], ["O", 0.1548, 0.6759, 0.7245], ["O", 0.1793, 0.55, 0.6484], ["O", 0.9364, 0.3201, 0.8128], ["Sr", 0.5963, 0.9164, 0.7707], ["O", 0.4286, 0.1103, 0.8965], ["Sr", 0.0258, 0.2183, 0.7115], ["O", 0.8012, 0.8329, 0.7371], ["O", 0.5648, 0.229, 0.9674], ["O", 0.6316, 0.6232, 0.3942], ["N", 0.9034, 0.1413, 0.5778], ["Sr", 0.6226, 0.7181, 0.6902], ["Sr", 0.049, 0.4211, 0.6103], ["O", 0.2668, 0.702, 0.8775], ["O", 0.0667, 0.927, 0.6057], ["Sr", 0.5583, 0.165, 0.6993], ["N", 0.0211, 0.528, 0.4265], ["O", 0.1369, 0.2812, 0.5565], ["O", 0.174, 0.4008, 0.7215], ["Sr", 0.2805, 0.0524, 0.6561], ["O", 0.6347, 0.6179, 0.9857], ["O", 0.3656, 0.8906, 0.3954], ["O", 0.2702, 0.9538, 0.9628], ["Sr", 0.0506, 0.7626, 0.6556], ["O", 0.9581, 0.9679, 0.8133], ["N", 0.8782, 0.8716, 0.9836], ["Sr", 0.637, 0.937, 0.6059], ["O", 0.7937, 0.7946, 0.4129], ["O", 0.705, 0.0912, 0.8238], ["O", 0.7234, 0.8272, 0.8218], ["Sr", 0.2448, 0.5058, 0.4239], ["O", 0.9903, 0.2704, 0.9558], ["Sr", 0.8087, 0.4469, 0.8552], ["O", 0.4677, 0.4639, 0.4197], ["O", 0.1279, 0.1272, 0.3868], ["Sr", 0.3155, 0.9787, 0.8588], ["O", 0.1402, 0.078, 0.8861], ["Sr", 0.9933, 0.7505, 0.4374], ["Sr", 0.4874, 0.9583, 0.4948], ["Sr", 0.4867, 0.2553, 0.4451], ["O", 0.2038, 0.5227, 0.9591], ["O", 0.0777, 0.1564, 0.6481], ["Ta", 0.8096, 0.4551, 0.6915], ["O", 0.0513, 0.7371, 0.9562], ["Sr", 0.3437, 0.8223, 0.7265], ["Ta", 0.8084, 0.9624, 0.8383], ["Sr", 0.8515, 0.4611, 0.4662], ["O", 0.1309, 0.1208, 0.9881], ["O", 0.7111, 0.0136, 0.9586], ["O", 0.3692, 0.9513, 0.7875], ["O", 0.8536, 0.9301, 0.8882], ["Sr", 0.0025, 0.7924, 0.5532], ["O", 0.2168, 0.7295, 0.4224], ["Sr", 0.0118, 0.8279, 0.7614], ["Ta", 0.9672, 0.0559, 0.6215], ["Sr", 0.7529, 0.6419, 0.7799], ["O", 0.8146, 0.6186, 0.6726], ["O", 0.7766, 0.4403, 0.9663], ["O", 0.6544, 0.455, 0.8036], ["Ta", 0.2687, 0.5366, 0.8604], ["O", 0.8802, 0.4456, 0.7396], ["Ta", 0.3365, 0.1157, 0.7699], ["Sr", 0.548, 0.4405, 0.9329], ["O", 0.5321, 0.0318, 0.4238], ["Sr", 0.7612, 0.0046, 0.4312], ["O", 0.2722, 0.2755, 0.4195], ["O", 0.5372, 0.7129, 0.7524], ["Sr", 0.2604, 0.2407, 0.9187], ["N", 0.6446, 0.4045, 0.6968], ["O", 0.8648, 0.3789, 0.3936], ["O", 0.6339, 0.9486, 0.6969], ["Sr", 0.5003, 0.4052, 0.6414], ["O", 0.6577, 0.4308, 0.5825], ["N", 0.8286, 0.983, 0.6458], ["Sr", 0.3613, 0.6893, 0.6192], ["O", 0.5721, 0.73, 0.6246], ["O", 0.9618, 0.6583, 0.8034], ["Sr", 0.2735, 0.7304, 0.9482], ["Sr", 0.0799, 0.1632, 0.8251], ["O", 0.7803, 0.8131, 0.5629], ["O", 0.4981, 0.7812, 0.9574], ["Sr", 0.7568, 0.2806, 0.7758], ["Sr", 0.0263, 0.9928, 0.9346], ["O", 0.7083, 0.2317, 0.4233], ["Ta", 0.8159, 0.9706, 0.7017], ["N", 0.6062, 0.6328, 0.5234], ["N", 0.3741, 0.3639, 0.9806], ["O", 0.3755, 0.4264, 0.8848], ["Sr", 0.0626, 0.4751, 0.7838], ["O", 0.9059, 0.3588, 0.6596], ["O", 0.854, 0.62, 0.8983], ["O", 0.6957, 0.9, 0.4873], ["O", 0.8926, 0.2846, 0.5097], ["O", 0.9888, 0.6364, 0.5979], ["Sr", 0.0065, 0.7176, 0.8645], ["Sr", 0.7661, 0.2262, 0.9418], ["Ta", 0.2238, 0.5428, 0.6984], ["Ta", 0.0063, 0.1902, 0.5369], ["O", 0.4817, 0.2187, 0.7648], ["O", 0.9937, 0.946, 0.7034], ["N", 0.8827, 0.6857, 0.4983], ["Sr", 0.7674, 0.6273, 0.6037], ["Sr", 0.985, 0.509, 0.9433], ["O", 0.545, 0.061, 0.5538], ["Ta", 0.5441, 0.4887, 0.547], ["O", 0.3128, 0.1669, 0.8218]]}, "definitions": "The barrier for holes is the channel's valence edge less the insulator's, and that for electrons is the insulator's conduction edge less the channel's. By our own rule, the glass's valence edge passes over one filled level for every 20 anions, which in oxides usually puts it 0.2 to 0.7 eV under the highest, and with nitrogen can put it further. Its conduction edge passes over up to as many empty levels that are spread over fewer than ten atoms.", "run_times": ["r²SCAN and HSE06 on the channel's crystal in our DFT code (8 atoms): 26 s on 16 vCPUs (Intel Xeon).", "melt, quench and vibrations of the glass with PET-MAD, 6 runs (101 atoms): 1,513 to 2,271 s each on 4 vCPUs (AMD EPYC).", "r²SCAN relaxation of the glass in our DFT code, 6 runs (101 atoms): 267 to 800 s each on 16 vCPUs (AMD EPYC, Intel Xeon).", "levels of the glass in our DFT code, once with HSE06 and twice with dielectric-dependent PBE0, 6 runs (101 atoms): 280 to 465 s each on 16 vCPUs (AMD EPYC, Intel Xeon).", "melt and quench of the insulator on the channel with PET-MAD, 10 runs (215 atoms): 377 to 1,113 s each on 16 vCPUs (AMD EPYC, Intel Xeon).", "r²SCAN relaxation of the stack in our DFT code, 10 runs (215 atoms): 126 to 241 s each on 16 vCPUs (AMD EPYC, Intel Xeon)."]}